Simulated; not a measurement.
{"formula": "BaLaFeO4", "space_group": "Pnma", "property": "band gap", "method": {"name": "HSE06, without phonons or spin–orbit coupling", "program": "dft", "known_error": "In our tests on 44 magnetic insulators of 3d metals, HSE06 missed the measured gap, mostly an edge of absorption, by 0.7 eV on average, and was usually too wide."}, "notes": ["Excitations within a partly filled d shell can absorb light far below this gap.", "Coordinates of k are in the reciprocal axes of the conventional cell.", "The remaining notes are on the crystal's structure and ground state.", "r²SCAN+U can choose the wrong magnetic order, or give one to a crystal that really has none."], "structure": {"cell": {"a": 7.045, "b": 5.817, "c": 10.254}, "sites": [["Ba", "4c", 0.1713, 0.25, 0.4216], ["La", "4c", 0.002, 0.25, 0.7927], ["Fe", "4c", 0.1875, 0.25, 0.0744], ["O", "4a", 0, 0, 0], ["O", "4c", 0.3514, 0.25, 0.9303], ["O", "8d", 0.2235, 0.5135, 0.6929]], "relaxed_in": "r²SCAN+U (U = 2.5 eV on Fe)", "starting_structure": "a guess, made by putting other elements into another crystal's structure, and relaxing or resizing it with learned potentials"}, "values": {"band_gap_eV": 3.53, "gap_type": "indirect", "valence_top_at": "zone-boundary point k = (0, 0.5, 0.5)", "conduction_bottom_at": "zone-boundary point k = (0.5, 0, 0)", "least_direct_gap_eV": 3.59, "least_direct_gap_at": "zone-boundary point k = (0, 0, 0.5)", "sizes_of_the_largest_moments_within_atomic_spheres_μB": {"Fe": 3.79, "O": 0.2}}, "ground_state": {"method": "r²SCAN+U", "program": "dft", "energy_above_hull_meV_per_atom": 2, "band_gap_eV": 2.48, "magnetic_order": "antiferromagnetic"}, "notes_on_the_results": {"notes": ["The remaining notes are on the crystal's structure and ground state.", "The crystal's relaxation began in space group P2_12_12_1 with 28 atoms in the primitive cell, and ended within 0.03 Å of the higher symmetry of space group Pnma."]}, "run_times": {"this_property": ["HSE06 single point with band energies (28 atoms, 18 k-points, bands at 6 k-points, spin-polarised): 1.7 min on 16 vCPUs (AMD EPYC)."]}}